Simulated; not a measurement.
{"formula": "Mg14BiSb", "space_group": "P-6m2", "property": "orbital make-up of the electronic states", "method": {"name": "r²SCAN, with Löwdin's projections of the states", "program": "our DFT code", "known_error": "In our tests on 61 crystals, our DFT code and VASP agreed within 0.05 eV on a centre and 1 point on a share nine times in ten, but another choice of orbitals often changes a share by 10 to 60% of itself, and typically moves a centre by 0.1 eV, or by 0.3 for an early metal's d and 0.7 for a metal's p."}, "notes": ["Our DFT code projects the states on free atoms' orbitals, made orthogonal by Löwdin's method, and our own script averages over energy, so counts and shares are approximate.", "A shell's centre is the mean energy of the middle 80% of its filled states, over all its element's atoms, and its marks are the means around their 10% and 90% points. Its count includes its share of the bonds, so a formally empty shell has one too.", "Energies are from the Fermi level, and states are counted down to −17 eV. A shell may have gaps between its marks, so its centre is a mean and needn't be a level. Weight in a distant band can pull a mark far out, and the centre too.", "Densities of states are of both spins, and are converged to about 5%, except beside narrow peaks and in dips. Those at the Fermi level are averaged over about 0.1 eV, so beside a steep edge they take in its tail.", "These states are calculated without spin–orbit coupling, which would split Bi 6p and Sb 5p."], "caution": "Some of these results are doubtful; see the notes after them.", "structure": {"cell": {"a": 6.379, "c": 10.431}, "sites": [["Mg", "2g", 0, 0, 0.2497], ["Mg", "3j", 0.8335, 0.1665, 0], ["Mg", "3k", 0.8347, 0.1653, 0.5], ["Mg", "6n", 0.5039, 0.4961, 0.2531], ["Bi", "1c", "1/3", "2/3", 0], ["Sb", "1d", "1/3", "2/3", 0.5]], "relaxed_in": "r²SCAN", "starting_structure": "a calculated one from the Alexandria database"}, "values": {"filled_shells": {"Bi 6s": {"electrons_per_atom": 1.9, "centre_eV": -11.51, "lower_mark_eV": -11.8, "upper_mark_eV": -6.6}, "Bi 6p": {"electrons_per_atom": 4.6, "centre_eV": -3.41, "lower_mark_eV": -5.6, "upper_mark_eV": -0.9}, "Sb 5s": {"electrons_per_atom": 1.9, "centre_eV": -9.78, "lower_mark_eV": -10.4, "upper_mark_eV": -4.3}, "Sb 5p": {"electrons_per_atom": 4.7, "centre_eV": -3.43, "lower_mark_eV": -5.6, "upper_mark_eV": -1.0}}, "states_at_the_fermi_level_per_eV_per_atom": 0.33, "mean_states_per_eV_per_atom_in_ranges_from_the_fermi_level": {"−1.5 to 0 eV": 0.37, "−0.3 to 0 eV": 0.34, "0 to 0.3 eV": 0.35, "0 to 1.5 eV": 0.43}, "shares_at_the_fermi_level_percent": {"Bi 6p": 5, "Sb 5p": 4, "the rest": 90}, "states_at_the_fermi_level_per_eV_per_atom_of_its_element": {"Bi 6s": 0.013, "Bi 6p": 0.27, "Sb 5s": 0.013, "Sb 5p": 0.22}}, "ground_state": {"method": "r²SCAN", "program": "our DFT code", "energy_above_hull_meV_per_atom": 80, "magnetic_order": "none"}, "notes_on_the_results": {"notes": ["Within 1.5 eV of the Fermi level the density of states, per eV and atom and averaged over about 0.1 eV, is highest (0.48) at +1.05 eV. Within 1.5 eV of the Fermi level it is lowest (0.31) at −0.30 eV.", "The rest of the states lies in shells that aren't named, such as most elements' outer s, or in no orbital, as between the atoms. At the Fermi level it is so large that the named shells are a poor description. Most metals' empty p shells aren't projected on, so their neighbours' counts and shares take in part of that weight.", "The remaining notes are on the crystal's structure and ground state.", "Learned potentials relaxed some other structures of this formula and put them higher, and DFT didn't calculate them, so one may still be lower."]}, "run_times": {"this_property": ["Our DFT code, r²SCAN single point with density of states (16 atoms, 196 k-points, 1,008-point k-mesh for the density of states): 36 s on 16 vCPUs (AMD EPYC)."]}}